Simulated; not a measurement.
{"material": "Bi(0001) on CaF₂(111) (fluorite structure)", "family": "metal films on oxides and halides", "design": {"metal": "Bi(0001)", "substrate": "CaF2(111)"}, "interface": "Bi(0001) on CaF₂(111) (fluorite structure)", "metal_structure": "α-arsenic", "model": "A clean film on a clean face, at 0 K. It is strained to a common cell with at least six of its atoms to a layer, and never to a smaller one or a multiple of that, even where the two lattices match, so it usually meets the face at many different sites. The work of adhesion is the work to part them, or twice the metal's surface energy if that is less. The contact angle follows from it by the Young–Dupré equation.", "method": "r²SCAN+rVV10 with PAW, in the DFT code. The learned potential PET-MAD searched for the face's reconstruction and the film's placing, and DFT relaxed the lowest that it found, with the ceramic's lower half held and the film's outer layers rigid. There is no dipole correction. The metal's surface energy is for the film's own strain, by r²SCAN+rVV10, with its own PAW datasets and a smooth cutoff centred on 330 eV. The crystal was strained in the plane as the film is, and its planes' spacing was relaxed. A slab of eight such planes, with one cell in the plane and so no room to reconstruct, was relaxed, and counted from that crystal. With no strain that method gives 0.31 J/m², against 0.31 at 450 eV in the DFT code. Each material's crystal and the ceramic's surface energy were calculated once beforehand, and aren't among this design's timed runs. The crystals are from the DFT code, and a surface energy whose method isn't given above is from the DFT code.", "check_against_measurements": {"summary": "The work of adhesion was compared with published wetting, mostly read at second hand (Harding 1970, Ogino 1973, Li 1992, Gladkikh 2015, and others). Nearly all is of liquid drops, whose works were divided by 0.78, the median ratio of the liquids' measured tensions to the calculated surface energies. On 46 pairs, changes were 0.73 J/m² off, against 0.84 for predicting none, but changes of substrate alone were no better than predicting none, and Fe, Co and Ni on silica came out about 1 J/m² too low. So the least change is supported only for a change of metal. A single contact angle, fitted to all pairs, does better, at 0.60. Pairs that reacted in the laboratory were left out, though some are allowed here, such as Ti on MgO. The angle was not scored, and the height and the barrier are unchecked. Three pairs that were found later, on Y₂O₃ and BaTiO₃, were missed by 0.4 to 0.6 J/m², and leave those figures nearly as they are. Only 16 of the listed crystals were compared, so the rest are unchecked, as are films of Sb, Bi and compounds.", "properties": {"work of adhesion": {"bar": "missed, with an error in a change of 0.73 J/m² where at most 0.45 was allowed, and 73% of signs right where 80% were needed", "least_change_taken_as_resolved": "0.8 J/m²"}}, "failed": {"a work of adhesion's change between two substrates": "an error in a change of 0.68 J/m², against a bar of 0.45 and 0.60 for predicting no change"}}, "warnings": ["There is no spin–orbit coupling, which weakens the bonds of metallic bismuth, and lowers the conduction edge of a compound of lead or bismuth."], "caution": "Some of these results are doubtful; see the notes after them.", "work_of_adhesion_J_per_m2": 0.22, "work_to_part_J_per_m2": 0.22, "work_to_part_before_sides_relax_J_per_m2": 0.22, "work_to_part_by_PET_MAD_J_per_m2": 0.14, "given_back_as_sides_relax_J_per_m2": {"film": 0.0, "ceramic": 0.0}, "contact_angle_degrees": 97, "metal_surface_energy_J_per_m2": 0.25, "ceramic_surface_energy_mean_of_both_faces_J_per_m2": 0.6, "first_layer_above_highest_ceramic_atom_angstrom": 2.98, "first_layer_to_nearest_ceramic_atom": {"Bi–F": {"least_angstrom": 3.16, "mean_angstrom": 3.35, "film_atoms": 7, "film_atoms_near_the_least": 6, "near_means_within_angstrom": 0.35}, "Bi–Ca": {"least_angstrom": 3.75, "mean_angstrom": 4.01, "film_atoms": 7, "film_atoms_near_the_least": 7, "near_means_within_angstrom": 0.35}}, "in_the_top_angstrom_of_a_cell_of_the_bare_face": "1 F and 1 Ca", "area_angstrom2": 114.3, "film_principal_strains": [-0.0394, -0.0394], "angle_as_laid_between_film_shortest_in_plane_bond_and_face_shortest_repeat_degrees": 19.1, "k_mesh": [3, 3, 1], "electron_barrier_with_HSE06_edges_eV": 3.74, "ceramic_HSE06_gap_on_its_mesh_eV": 9.52, "barrier_range_over_the_middle_atoms_eV": 0.11, "barrier_definition": "The bulk's HSE06 conduction edge, lined up on the electrostatic potential at the slab's middle atoms, less the slab's r²SCAN+rVV10 Fermi level. The range is the span of those atoms' line-ups. That span is between single sites of a thin, relaxed slab, and isn't the mean's error. In 173 test designs the innermost atoms alone moved the mean by at most about 0.25 eV.", "crystals": ["Bi is indexed in R-3m, with a = 4.521 Å, c = 12.034 Å, as DFT relaxed it. It started from the Crystallography Open Database's entry 9009658, which PET-MAD relaxed first."], "structure_relaxed_by_PET_MAD": {"cell_angstrom": [[11.489, 0.0, 0.0], [5.745, 9.95, 0.0], [0.0, 0.0, 32.345]], "elements": ["F", "F", "F", "F", "F", "F", "F", "F", "F", "Ca", "Ca", "Ca", "Ca", "Ca", "Ca", "Ca", "Ca", "Ca", "F", "F", "F", "F", "F", "F", "F", "F", "F", "F", "F", "F", "F", "F", "F", "F", "F", "F", "Ca", "Ca", "Ca", "Ca", "Ca", "Ca", "Ca", "Ca", "Ca", "F", "F", "F", "F", "F", "F", "F", "F", "F", "F", "F", "F", "F", "F", "F", "F", "F", "F", "Ca", "Ca", "Ca", "Ca", "Ca", "Ca", "Ca", "Ca", "Ca", "F", "F", "F", "F", "F", "F", "F", "F", "F", "Bi", "Bi", "Bi", "Bi", "Bi", "Bi", "Bi", "Bi", "Bi", "Bi", "Bi", "Bi", "Bi", "Bi", "Bi", "Bi", "Bi", "Bi", "Bi", "Bi", "Bi", "Bi", "Bi", "Bi", "Bi", "Bi", "Bi", "Bi", "Bi", "Bi", "Bi", "Bi", "Bi", "Bi", "Bi", "Bi", "Bi", "Bi", "Bi", "Bi", "Bi", "Bi"], "positions_angstrom": [[3.834, 2.212, 5.5], [5.749, 5.528, 5.5], [7.664, 8.845, 5.5], [7.664, 2.212, 5.5], [9.579, 5.528, 5.5], [11.494, 8.845, 5.5], [11.494, 2.212, 5.5], [13.409, 5.528, 5.5], [15.324, 8.845, 5.5], [1.916, 1.104, 6.313], [3.831, 4.42, 6.313], [5.746, 7.737, 6.313], [5.746, 1.104, 6.313], [7.661, 4.42, 6.313], [9.576, 7.737, 6.313], [9.576, 1.104, 6.313], [11.491, 4.42, 6.313], [13.406, 7.737, 6.313], [5.747, 9.95, 7.116], [1.917, 3.316, 7.116], [3.832, 6.633, 7.116], [9.577, 9.95, 7.116], [5.747, 3.316, 7.116], [7.662, 6.633, 7.116], [13.407, 9.95, 7.116], [9.577, 3.316, 7.116], [11.492, 6.633, 7.116], [1.916, 1.105, 8.659], [3.83, 4.422, 8.659], [5.745, 7.739, 8.659], [5.745, 1.105, 8.659], [7.66, 4.422, 8.659], [9.575, 7.739, 8.659], [9.575, 1.105, 8.659], [11.49, 4.422, 8.659], [13.405, 7.739, 8.659], [0.0, 0.0, 9.454], [1.915, 3.317, 9.454], [3.83, 6.633, 9.454], [3.83, 0.0, 9.454], [5.745, 3.317, 9.454], [7.66, 6.633, 9.454], [7.66, 0.0, 9.454], [9.574, 3.317, 9.454], [11.489, 6.633, 9.454], [3.831, 2.211, 10.288], [5.745, 5.532, 10.288], [7.66, 8.846, 10.295], [7.66, 2.212, 10.282], [9.573, 5.529, 10.289], [11.487, 8.844, 10.288], [11.491, 2.21, 10.287], [13.404, 5.529, 10.283], [15.32, 8.847, 10.288], [17.23, 9.949, 11.86], [13.403, 3.319, 11.846], [15.315, 6.632, 11.846], [9.575, 9.953, 11.86], [5.743, 3.321, 11.847], [7.66, 6.631, 11.861], [13.4, 9.948, 11.848], [9.576, 3.316, 11.846], [11.49, 6.631, 11.847], [3.823, 2.215, 12.609], [5.739, 5.531, 12.608], [7.658, 8.845, 12.626], [7.657, 2.212, 12.588], [9.576, 5.529, 12.611], [11.486, 8.84, 12.608], [11.49, 2.212, 12.606], [13.401, 5.527, 12.596], [15.315, 8.838, 12.608], [1.909, 1.115, 13.5], [3.827, 4.427, 13.496], [5.736, 7.731, 13.502], [5.747, 1.118, 13.496], [7.665, 4.413, 13.496], [9.583, 7.739, 13.502], [9.562, 1.106, 13.493], [11.49, 4.418, 13.496], [13.398, 7.737, 13.498], [2.681, 3.144, 16.564], [6.755, 4.576, 16.528], [7.599, 8.821, 16.544], [10.886, 5.97, 16.559], [11.695, 10.214, 16.522], [14.978, 7.4, 16.561], [10.091, 1.728, 16.528], [9.25, 10.711, 18.234], [7.597, 2.185, 18.186], [8.413, 6.446, 18.233], [11.707, 3.607, 18.262], [12.516, 7.873, 18.256], [4.319, 5.038, 18.263], [16.625, 9.306, 18.234], [1.046, 1.246, 21.221], [5.149, 2.667, 21.221], [5.97, 6.932, 21.221], [9.252, 4.089, 21.221], [10.073, 8.353, 21.221], [13.356, 5.51, 21.221], [14.176, 9.774, 21.221], [2.687, 3.141, 22.834], [6.79, 4.563, 22.834], [7.611, 8.827, 22.834], [10.894, 5.984, 22.834], [11.714, 10.248, 22.834], [14.997, 7.406, 22.834], [10.073, 1.72, 22.834], [9.252, 10.722, 25.232], [7.611, 2.194, 25.232], [8.432, 6.458, 25.232], [11.714, 3.615, 25.232], [12.535, 7.879, 25.232], [4.328, 5.036, 25.232], [16.638, 9.301, 25.232], [1.046, 1.246, 26.845], [5.149, 2.667, 26.845], [5.97, 6.932, 26.845], [9.252, 4.089, 26.845], [10.073, 8.353, 26.845], [13.356, 5.51, 26.845], [14.176, 9.774, 26.845]]}, "structure_relaxed_by_DFT": {"cell_angstrom": [[11.489, 0.0, 0.0], [5.745, 9.95, 0.0], [0.0, 0.0, 32.345]], "elements": ["F", "F", "F", "F", "F", "F", "F", "F", "F", "Ca", "Ca", "Ca", "Ca", "Ca", "Ca", "Ca", "Ca", "Ca", "F", "F", "F", "F", "F", "F", "F", "F", "F", "F", "F", "F", "F", "F", "F", "F", "F", "F", "Ca", "Ca", "Ca", "Ca", "Ca", "Ca", "Ca", "Ca", "Ca", "F", "F", "F", "F", "F", "F", "F", "F", "F", "F", "F", "F", "F", "F", "F", "F", "F", "F", "Ca", "Ca", "Ca", "Ca", "Ca", "Ca", "Ca", "Ca", "Ca", "F", "F", "F", "F", "F", "F", "F", "F", "F", "Bi", "Bi", "Bi", "Bi", "Bi", "Bi", "Bi", "Bi", "Bi", "Bi", "Bi", "Bi", "Bi", "Bi", "Bi", "Bi", "Bi", "Bi", "Bi", "Bi", "Bi", "Bi", "Bi", "Bi", "Bi", "Bi", "Bi", "Bi", "Bi", "Bi", "Bi", "Bi", "Bi", "Bi", "Bi", "Bi", "Bi", "Bi", "Bi", "Bi", "Bi", "Bi"], "positions_angstrom": [[3.834, 2.212, 5.5], [5.749, 5.528, 5.5], [7.664, 8.845, 5.5], [7.664, 2.212, 5.5], [9.579, 5.528, 5.5], [11.494, 8.845, 5.5], [11.494, 2.212, 5.5], [13.409, 5.528, 5.5], [15.324, 8.845, 5.5], [1.916, 1.104, 6.313], [3.831, 4.42, 6.313], [5.746, 7.737, 6.313], [5.746, 1.104, 6.313], [7.661, 4.42, 6.313], [9.576, 7.737, 6.313], [9.576, 1.104, 6.313], [11.491, 4.42, 6.313], [13.406, 7.737, 6.313], [5.747, 9.95, 7.116], [1.917, 3.316, 7.116], [3.832, 6.633, 7.116], [9.577, 9.95, 7.116], [5.747, 3.316, 7.116], [7.662, 6.633, 7.116], [13.407, 9.95, 7.116], [9.577, 3.316, 7.116], [11.492, 6.633, 7.116], [1.916, 1.105, 8.659], [3.83, 4.422, 8.659], [5.745, 7.739, 8.659], [5.745, 1.105, 8.659], [7.66, 4.422, 8.659], [9.575, 7.739, 8.659], [9.575, 1.105, 8.659], [11.49, 4.422, 8.659], [13.405, 7.739, 8.659], [0.0, 0.0, 9.454], [1.915, 3.317, 9.454], [3.83, 6.633, 9.454], [3.83, 0.0, 9.454], [5.745, 3.317, 9.454], [7.66, 6.633, 9.454], [7.66, 0.0, 9.454], [9.574, 3.317, 9.454], [11.489, 6.633, 9.454], [3.83, 2.211, 10.244], [5.746, 5.533, 10.244], [7.66, 8.844, 10.245], [7.66, 2.211, 10.237], [9.575, 5.528, 10.244], [11.484, 8.842, 10.243], [11.494, 2.208, 10.243], [13.404, 5.528, 10.246], [15.319, 8.844, 10.243], [17.236, 9.942, 11.791], [13.408, 3.319, 11.787], [15.315, 6.633, 11.787], [9.568, 9.952, 11.792], [5.743, 3.331, 11.781], [7.664, 6.638, 11.793], [13.393, 9.942, 11.78], [9.588, 3.312, 11.78], [11.49, 6.629, 11.788], [3.823, 2.22, 12.576], [5.747, 5.534, 12.579], [7.66, 8.844, 12.59], [7.66, 2.212, 12.55], [9.586, 5.529, 12.576], [11.482, 8.843, 12.577], [11.495, 2.205, 12.576], [13.404, 5.527, 12.581], [15.314, 8.833, 12.574], [1.911, 1.113, 13.384], [3.838, 4.438, 13.377], [5.738, 7.731, 13.384], [5.74, 1.137, 13.337], [7.69, 4.412, 13.34], [9.583, 7.739, 13.385], [9.552, 1.084, 13.334], [11.5, 4.404, 13.375], [13.384, 7.739, 13.374], [2.675, 3.154, 16.361], [6.74, 4.569, 16.368], [7.606, 8.825, 16.341], [10.903, 5.978, 16.361], [11.72, 10.203, 16.371], [14.984, 7.388, 16.362], [10.098, 1.748, 16.374], [9.243, 10.717, 18.028], [7.604, 2.191, 18.027], [8.423, 6.458, 18.025], [11.722, 3.629, 18.078], [12.537, 7.857, 18.075], [4.304, 5.035, 18.077], [16.638, 9.296, 18.029], [1.041, 1.243, 20.736], [5.144, 2.665, 20.736], [5.965, 6.929, 20.736], [9.247, 4.086, 20.736], [10.068, 8.35, 20.736], [13.351, 5.508, 20.736], [14.172, 9.772, 20.736], [2.682, 3.138, 22.348], [6.785, 4.56, 22.348], [7.606, 8.824, 22.348], [10.889, 5.981, 22.348], [11.71, 10.246, 22.348], [14.992, 7.403, 22.348], [10.068, 1.717, 22.348], [9.247, 10.72, 24.747], [7.606, 2.191, 24.747], [8.427, 6.455, 24.747], [11.71, 3.612, 24.747], [12.53, 7.877, 24.747], [4.323, 5.034, 24.747], [16.634, 9.298, 24.747], [1.041, 1.243, 26.36], [5.144, 2.665, 26.36], [5.965, 6.929, 26.36], [9.247, 4.086, 26.36], [10.068, 8.35, 26.36], [13.351, 5.508, 26.36], [14.172, 9.772, 26.36]]}, "notes_on_the_results": {"warnings": ["To fit the cell, the film's area is reduced by over 5%. The metal's surface energy is that strained film's. The comparison with measurements used unstrained ones, so it doesn't test this one.", "The work to part, the contact angle and any cap on the work of adhesion are the strained film's too. A thick film or a drop would shed the strain, and its values would need a less strained cell."]}, "run_times": ["search of a film's placings with PET-MAD (123 atoms): 70 s on 16 vCPUs (AMD EPYC).", "r²SCAN+rVV10 relaxation of a slab, 5 runs (42 to 123 atoms): 42 to 222 s each on 16 vCPUs (AMD EPYC, Intel Xeon).", "r²SCAN+rVV10 relaxation of a joined cell (123 atoms): 550 s on 16 vCPUs (AMD EPYC).", "r²SCAN+rVV10 relaxation of a bare slab, 2 runs (81 atoms): 82 to 115 s each on 16 vCPUs (AMD EPYC).", "r²SCAN+rVV10 relaxation of a bare film in the DFT code, 2 runs (42 atoms): 106 to 197 s each on 16 vCPUs (AMD EPYC, Intel Xeon).", "r²SCAN+rVV10 single point of a crystal (3 atoms): 4 s on 16 vCPUs (Intel Xeon).", "HSE06 single point of a crystal (3 atoms): 6 s on 16 vCPUs (AMD EPYC).", "r²SCAN+rVV10 single point of a joined cell (123 atoms): 97 s on 16 vCPUs (AMD EPYC).", "r²SCAN+rVV10 relaxation of a metal's crystal and slab, 2 runs (2 atoms): 14 to 81 s each on 16 vCPUs (AMD EPYC, Intel Xeon)."]}